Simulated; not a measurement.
{"formula": "Rb2K2Au2O", "space_group": "Immm", "property": "Mössbauer parameters", "of": {"nucleus": "197Au"}, "method": {"name": "r²SCAN", "program": "dft", "known_error": "Those of linear gold(I) were 11 to 38% too small, and those of square-planar gold(III) up to 1.9 mm/s off, most of all where the measured one is near zero."}, "notes": ["Spin–orbit coupling is left out, which can move the gradients at and beside Au. In our tests it moved some heavy elements' by next to nothing, and Bi's in Bi₂Se₃ by over half.", "The line was fitted to shifts from −1.47 to +2.45 mm/s, so one outside that range may be further off.", "The remaining notes are on the crystal's structure and ground state.", "In an intermetallic compound, boride, carbide or silicide of a transition metal, the gap in r²SCAN can be too wide as well as too narrow."], "values": {"sites": {"Au": {"isomer_shift_mm_per_s": null, "quadrupole_splitting_mm_per_s": -0.27, "Vzz_1e21_V_per_m2": -2.4, "asymmetry": 0.6, "Vzz_axis": "along a"}}}, "structure": {"cell": {"a": 4.255, "b": 7.237, "c": 14.688}, "sites": [["Rb", "4g", 0, 0.2483, 0], ["K", "4i", 0, 0, 0.3269], ["Au", "4j", 0.5, 0, 0.1569], ["O", "2c", 0.5, 0.5, 0]], "relaxed_in": "r²SCAN", "starting_structure": "a calculated one from the Alexandria database"}, "ground_state": {"method": "r²SCAN", "program": "dft", "energy_above_hull_meV_per_atom": 64, "magnetic_order": "none"}, "notes_on_the_results": {"notes": ["The parameters are for atoms at rest. Velocities are for the γ ray of 77.3 keV. The splitting has the sign of eQVzz, for the ground level's tabulated quadrupole moment Q of +547 mb (Stone, IAEA, INDC(NDS)-0833, 2021).", "At Au the isomer shift comes out as +8.20 mm/s.", "By Löwdin's projections in the DFT code, Au's d orbitals hold 9.96 electrons, and dxy + dx²−y² − (dxz + dyz)/2 − dz² is 0.00, with z along the axis of Vzz. These counts move charge from anions to cations, so they compare only between sites with like neighbours, and to about 0.03 electron. A positive imbalance makes Vzz more positive, but uneven p orbitals, which aren't counted, often outweigh it.", "The isomer shift is against a source in Pt, from the density at the nucleus by a straight line that is fitted to the measured shifts of 12 sites. It misses those by nearly a fifth of their range, so the shift isn't given as a value."]}, "run_times": {"this_property": ["r²SCAN single point with electric field gradients (7 atoms, 200 k-points): 17 s on 4 vCPUs (Intel Xeon).", "r²SCAN single point (7 atoms, 200 k-points): 25 s on 4 vCPUs (Intel Xeon).", "Together these used 2.8 vCPU-minutes."]}}